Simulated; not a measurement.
{"formula": "MoC", "space_group": "P6_3/mmc", "property": "the elastic constants, and the bulk, shear and Young's moduli", "method": {"name": "small strains, starting from the crystal as relaxed in BEEF-vdW", "program": "VASP 6.6.1", "run_in": "BEEF-vdW", "as_run": ["VASP strained the relaxed crystal, in BEEF-vdW."], "in_general": "The cell is strained slightly along each independent direction, its atoms are relaxed, and the elastic constants are read from the stresses, in the ground state's own method and magnetic order. The moduli are Hill's means for a dense polycrystal at 0 K. They say how a perfect crystal gives at first, and nothing of when it yields or breaks. Our DFT code, VASP or ABINIT gives the forces and stresses, and our own scripts fit the constants to them. Outside our DFT code they also relax the atoms, and they correct VASP's stress for its cutoff."}, "notes": ["VASP strained the relaxed crystal, in BEEF-vdW."], "values": {"bulk_modulus_in_GPa": 327, "shear_modulus_in_GPa": 134, "Young's_modulus_in_GPa": 355}, "structure": {"cell": {"a": 3.016, "c": 10.699}, "sites": [["Mo", "4f", "1/3", "2/3", 0.6199], ["C", "2a", 0, 0, 0], ["C", "2c", "1/3", "2/3", 0.25]], "relaxed_in": "BEEF-vdW", "starting_structure": "a calculated one from the Materials Project"}, "notes_on_the_results": {"notes": ["Elastic constants in GPa (atoms relaxed under strains of about 2%, x along a and y in the plane of a and b): C₁₁ = 503, C₁₂ = 153, C₁₃ = 299, C₃₃ = 461, C₄₄ = 156.", "A polycrystal, by Hill's mean: bulk modulus 327 GPa, shear modulus 134 GPa, Young's modulus 355 GPa, Poisson's ratio 0.32."]}, "run_times": {"this_calculation": ["The learned potential PET-OMat, finite-difference Hessian to precondition DFT's relaxation, 4 runs (8 atoms): 10 to 11 s each on 4 vCPUs (AMD EPYC), summing to 42 s.", "VASP, BEEF-vdW relaxation in a fixed cell for the elastic constants, 4 runs (8 atoms, 3,388 k-points): from 7.6 min (3 steps) to 46 min (4 steps) on 16 vCPUs, summing to 85 min.", "Together these used 23 vCPU-hours."]}}